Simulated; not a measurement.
{"formula": "CsNCl", "space_group": "P2_1/c", "property": "relaxed structure and formation energy", "method": {"name": "r²SCAN+rVV10", "program": "dft"}, "notes": ["The hull is built from a list of measured and predicted phases of these elements, in the same method. Most of those were relaxed by a learned potential and then loosely by DFT, which in a few left the potential's cell as it was.", "The formation energy is relative to bcc Cs, N₂ molecules and Cl₂ molecules.", "Our list of phases has no other structure of this formula, so none was compared.", "The gap in r²SCAN+rVV10 is typically 20 to 30% too narrow, by our tests."], "values": {"formation_energy_eV_per_atom": -1.498, "energy_above_hull_meV_per_atom": 79, "cohesive_energy_eV_per_atom": 3.79, "band_gap_eV": 4.18, "gap_is_direct": false, "least_direct_gap_eV": 4.22, "density_g_per_cm3": 2.63, "volume_Å3_per_atom": 38.44, "magnetic_order": "none", "dimensions_of_bonding": 3, "is_polar": false, "nearest_neighbours_Å": {"N–N": 1.09, "Cs–Cl": 3.4}, "neighbours": {"Cs": "5 Cl (1 at 3.40, 2 at 3.41 and 2 at 3.43 Å) and 1 N at 3.63 Å [1 more N at 4.21 Å]", "N": "1 N at 1.09 Å and 1 Cs at 3.63 Å", "Cl": "5 Cs (1 at 3.40, 2 at 3.41 and 2 at 3.43 Å)"}, "lowest_mixture_of_other_formulas": [{"formula": "CsCl", "space_group": "Pm-3m", "share_of_atoms": 0.667, "formation_energy_eV_per_atom": -2.341, "structure_is_from": "the Materials Project"}, {"formula": "N2", "space_group": "P4_2/mnm", "share_of_atoms": 0.333, "formation_energy_eV_per_atom": -0.047, "structure_is_from": "the Materials Project"}], "energy_above_that_mixture_meV_per_atom": 79}, "structure": {"cell": {"a": 10.106, "b": 4.825, "c": 9.683, "beta": 102.33}, "sites": [["Cs", "4e", 0.1787, 0.2496, 0.1654], ["N", "4e", 0.4798, 0.0431, 0.5435], ["Cl", "4e", 0.166, 0.7469, 0.4124]], "relaxed_in": "r²SCAN+rVV10", "before_relaxation": {"source": "a calculated one from the Alexandria database", "space_group": "P2_1/c", "cell": {"a": 10.972, "b": 4.893, "c": 9.791, "beta": 92.14}, "sites": [["Cs", "4e", 0.1598, 0.2494, 0.1315], ["N", "4e", 0.4639, 0.0526, 0.5285], ["Cl", "4e", 0.1583, 0.7497, 0.3812]]}}, "notes_on_the_results": {"notes": ["DFT reaches this structure both by itself and after a learned potential has taken the relaxation's first steps. No distortion of lower symmetry was looked for, except any that an order of spins or orbitals brings, so the crystal may be unstable against one.", "No moments survive from a start with parallel spins.", "The band gap is indirect, from the zone-boundary point k = (0, 0.5, 0) to the zone-boundary point k = (0, 0.5, 0.5). The least direct gap lies at a point near k = (0.25, 0.4, −0.25). Here k is in the reciprocal axes of the conventional cell."], "on_the_method": {"known_error": "On compounds with a large volume per atom in our tests, it missed measured formation enthalpies by 0.06 eV per atom and volumes by 1.7% on average. Its competing phases and elements may have used any of our builds. Put on one zero, their energies agreed within 0.13 meV per atom in nine of ten, but about one magnetic run in fifty ended in another state."}}, "run_times": {"relaxation_and_ground_state": ["The learned potential PET-MAD, first guess at the structure, which DFT may not use (12 atoms): 16 s on 4 vCPUs (AMD EPYC).", "r²SCAN+rVV10 single point, 2 runs (12 atoms, 24 k-points, spin-polarised): 20 to 41 s each on 4 vCPUs (Intel Xeon).", "r²SCAN+rVV10 relaxation, 2 runs (12 atoms): 14 s (80 k-points, 2 steps) and 17 s (24 k-points, 9 steps) on 16 vCPUs (Intel Xeon).", "r²SCAN+rVV10 relaxation, 2 runs (12 atoms, 12 k-points): 19 s (2 steps) and 28 s (8 steps) on 4 vCPUs (Intel Xeon).", "r²SCAN+rVV10 single point with band energies, 2 runs (12 atoms, 24 k-points): 8 s (bands at 50 k-points) and 16 s (bands at 65 k-points) on 16 vCPUs (Intel Xeon).", "r²SCAN+rVV10 single point with band energies, 2 runs (12 atoms, 24 k-points): 11 s (bands at 16 k-points) and 17 s (bands at 12 k-points) on 4 vCPUs (Intel Xeon).", "Together these used 25 vCPU-minutes."]}}